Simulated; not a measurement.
{"formula": "PmBi2PuO8", "space_group": "C2/m", "property": "band gap", "method": {"name": "HSE06, without phonons or spin–orbit coupling", "program": "our DFT code", "known_error": "We have no test on such magnets, and in our tests on four magnetic dioxides of actinides HSE06 missed the measured gap by 0.3 eV on average."}, "notes": ["Whether the gap is direct is judged in the zone of the magnetic cell, which is twice as large as the crystal's primitive cell and folds its bands.", "Spin–orbit coupling, which is left out, may narrow this gap.", "In our tests on 266 insulators with bismuth, it took 0.45 eV off the gap in the median, and up to 1.7.", "Real 4f levels can lie within the gap, and absorb light below it.", "HSE06 with spin–orbit coupling isn't set up here for magnets.", "The remaining notes are on the crystal's structure and ground state.", "Pm is calculated as trivalent, with its 4f electrons held in the core, so their moment and levels are left out. Its PAW file is pslibrary's, regenerated with an added f projector that was set by agreement with VASP.", "A partly filled 5f shell has several states in r²SCAN, and a calculation can end in one that is up to 0.1 eV per atom above the lowest, with another gap and another ranking of the magnetic orders.", "r²SCAN puts the filled 5f levels of plutonium too high and the empty ones too low, so the real gap may be much wider than r²SCAN's, as it was by 1.5 to 2 eV in our tests of three dioxides.", "The ground state's band edges weren't searched for again with spin–orbit coupling, so its gap with that may be too wide. The ground state's two gaps alone don't show whether spin–orbit coupling has inverted the bands.", "The ground state's values with spin–orbit coupling are our DFT code's without it, plus the changes that VASP finds in r²SCAN, since our DFT code can't add it with our PAW files that hold 4f electrons in the core.", "r²SCAN can choose the wrong magnetic order, or give one to a crystal that really has none."], "caution": "The crystal's structure or ground state is in some doubt; see the notes after the results.", "structure": {"cell": {"a": 7.566, "b": 7.5, "c": 7.099, "beta": 92.74}, "sites": [["Pm", "2a", 0, 0, 0], ["Bi", "4i", 0.4755, 0, 0.7628], ["Pu", "2c", 0, 0, 0.5], ["O", "4g", 0, 0.3154, 0], ["O", "4h", 0, 0.2482, 0.5], ["O", "4i", 0.164, 0, 0.296], ["O", "4i", 0.1948, 0, 0.7513]], "relaxed_in": "r²SCAN", "starting_structure": "a calculated one from the Alexandria database"}, "values": {"band_gap_eV": 2.07, "gap_type": "indirect", "least_direct_gap_eV": 2.16, "band_gap_with_spin_orbit_eV": null}, "ground_state": {"method": "r²SCAN", "program": "our DFT code", "energy_above_hull_meV_per_atom": 96, "band_gap_eV": 1.22, "band_gap_with_spin_orbit_eV": 0.98, "magnetic_order_without_4f_moments": "antiferromagnetic"}, "notes_on_the_results": {"notes": ["The remaining notes are on the crystal's structure and ground state.", "The ground state's moments on plutonium are the spins alone, without the orbital moments that spin–orbit coupling brings. The real moments on plutonium, and their order, may be quite different, or they may vanish."]}, "run_times": {"this_property": ["Our DFT code, HSE06 single point with band energies, 2 runs (24 atoms, 16 k-points, bands at 3 k-points, spin-polarised): 4.6 to 4.7 min each on 16 vCPUs.", "Our DFT code, PBEsol+U single point, 2 runs (24 atoms, 9 k-points, spin-polarised): 10 to 11 s each on 4 vCPUs (AMD EPYC).", "Our DFT code, PBEsol+U search for the lowest filling of the orbitals (24 atoms, 9 k-points, spin-polarised, light settings): 16 s on 4 vCPUs (AMD EPYC).", "Together these used 2.5 vCPU-hours."]}}